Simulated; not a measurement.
{"material": "R3c LiTaO₃(11-20) on P6₃/mmc Ti(10-10), which rearranged", "what": "A dielectric film's permittivity, and the inverse capacitance of its ideal interface, calculated in r²SCAN+rVV10", "check_against_measurements": "The interface capacitance from this method failed its check against measurements, so it is only an ideal, abrupt interface's and shouldn't be taken for a real device's. On six measured capacitors it did worse than guessing, being about 60 m²/F too low for two of amorphous Al₂O₃, for which sapphire stood in, and from 7 too low to 9 too high for the others. The permittivities were far better than guessing, but also missed the bars that were set beforehand: the static one through a few crystals with soft modes, and the electronic one narrowly.", "cell": {"method": "Both lattices are from r²SCAN+rVV10 in VASP, and the electrode is strained to fit the film. This is the pair's smallest fit, whose faces needn't be those that would grow. The learned potential PET-MAD, with D3's dispersion, relaxed 32 placings and chose the endings and how the two lie. r²SCAN+rVV10 in our DFT code then relaxed the stack to 0.01 eV/Å, within any symmetry that it nearly had, and with the electrode's last 3 Å held where that potential left it. The DFT runs have no spin. It wasn't searched for unstable modes, and nothing tests whether the two would react.", "film": {"bulk_lattice_lengths_A": [5.113, 5.113, 13.757], "atoms": 90, "thickness_between_outer_atoms_A": 22.6, "plane_at_the_interface_before_relaxing": "3 O"}, "electrode": {"bulk_lattice_lengths_A": [2.93, 2.93, 4.638], "atoms": 24, "thickness_between_outer_atoms_A": 8.8, "plane_at_the_interface_before_relaxing": "3 Ti", "strain_in_the_plane": "+0.7% and −1.1%"}, "shortest_distance_across": "1.97 Å, from the electrode's Ti to the film's O"}, "warnings": ["Some of these results are doubtful; see the notes after them."], "with_frozen_ions": {"method": "r²SCAN+rVV10, with electrons and then holes drawn in by a charged sheet over the film. The ions are frozen.", "program": "our DFT code", "no_value": "The gate changed the filling of the film's own levels by more than our limit, which is 2% of the added carriers, with both electrons and holes. That says nothing of a real stack's leakage, since this functional's gaps are too narrow and the levels may belong to the film's cut faces."}, "bulk_crystal": {"method": "The dielectric response of the film's bulk crystal in r²SCAN+rVV10, along the film's normal, at 0 K and in a fixed cell", "program": "our DFT code", "known_error": "Against measurements, the electronic value was 5% too high on average (41 crystals). The static one was a median of 5% off (43), but up to 60% too high where a mode is soft, and over three times too high in rutile.", "pressure_at_this_lattice_GPa": 0.3, "static_permittivity": 37.6, "electronic_permittivity": 4.67}, "structure": {"about": "As relaxed above. The first 90 atoms are the film's.", "cell_in_the_plane_A": [[5.454, 0.0], [0.66, 7.446]], "symbols": "O O O Li Li Ta Ta O O O O O O Li Li Ta Ta O O O O O O Li Li Ta Ta O O O O O O Li Li Ta Ta O O O O O O Li Li Ta Ta O O O O O O Li Li Ta Ta O O O O O O Li Li Ta Ta O O O O O O Li Li Ta Ta O O O O O O Li Li Ta Ta O O O Ti Ti Ti Ti Ti Ti Ti Ti Ti Ti Ti Ti Ti Ti Ti Ti Ti Ti Ti Ti Ti Ti Ti Ti", "positions_A": "4.60 4.76 37.81; 0.68 1.60 37.68; 3.28 7.16 37.54; 5.71 7.46 37.13; 5.74 3.46 37.16; 2.24 1.49 36.76; 3.19 5.33 36.88; 2.45 3.44 36.76; 1.21 5.80 36.03; 4.11 1.15 35.83; 1.48 1.05 35.12; 3.90 5.64 35.20; 5.37 3.46 34.96; 3.33 3.87 34.14; 3.54 7.40 34.23; 5.82 5.38 34.41; 5.20 1.66 34.30; 5.64 7.16 33.69; 3.53 2.06 33.34; 1.81 4.79 33.34; 4.50 4.81 32.75; 0.78 1.99 32.63; 2.94 7.18 32.38; 0.05 0.03 31.76; 0.43 3.78 31.76; 2.53 1.67 31.70; 3.00 5.39 31.73; 2.58 3.48 31.08; 1.14 5.74 30.83; 4.11 1.07 30.73; 1.40 1.06 30.14; 3.87 5.74 30.08; 5.32 3.47 29.83; 3.18 3.79 29.17; 2.84 0.05 29.16; 5.70 5.39 29.19; 5.30 1.67 29.18; 5.65 7.18 28.52; 3.52 2.02 28.25; 1.75 4.79 28.18; 4.47 4.80 27.61; 0.79 2.01 27.53; 2.92 7.19 27.26; 0.10 0.04 26.62; 0.44 3.78 26.62; 2.58 1.67 26.61; 2.96 5.39 26.61; 2.59 3.47 25.96; 1.13 5.74 25.69; 4.12 1.07 25.63; 1.39 1.07 25.05; 3.85 5.74 24.96; 5.31 3.47 24.71; 3.16 3.79 24.06; 2.82 0.04 24.05; 5.67 5.38 24.06; 5.30 1.66 24.08; 5.64 7.19 23.40; 3.49 2.02 23.17; 1.74 4.80 23.03; 4.48 4.79 22.48; 0.78 2.04 22.42; 2.94 7.18 22.11; 0.10 -0.03 21.53; 0.47 3.87 21.44; 2.54 1.68 21.54; 2.95 5.37 21.47; 2.57 3.46 20.84; 1.16 5.74 20.51; 4.21 1.20 20.65; 1.45 1.03 19.90; 3.89 5.58 19.81; 5.62 3.52 19.38; 3.01 4.00 18.91; 3.29 7.11 18.80; 5.74 5.40 18.80; 5.26 1.63 19.10; 5.35 7.28 18.44; 3.69 2.39 17.99; 1.93 5.56 17.89; 4.77 4.90 16.93; 0.78 1.68 17.33; 3.51 7.43 16.53; 1.12 7.30 17.02; 5.07 3.03 16.70; 2.52 1.88 16.51; 3.05 5.55 15.90; 1.99 3.79 15.92; 1.14 6.62 15.36; 4.17 2.19 15.26; 4.24 4.13 6.00; 3.12 1.65 6.80; 3.44 5.38 8.40; 2.34 2.95 9.22; 4.11 3.84 11.20; 3.10 1.33 11.90; 3.63 5.46 13.23; 2.55 3.02 14.08; 2.64 6.61 6.00; 1.52 4.13 6.80; 1.19 0.42 8.40; 0.66 5.31 9.33; 2.74 6.44 10.81; 1.32 4.30 11.99; 1.27 -0.04 13.71; 5.79 4.90 14.84; 0.38 1.65 6.00; 5.38 6.61 6.80; 5.04 2.90 8.40; 3.90 0.48 9.26; 0.50 1.76 10.91; 5.50 6.74 11.69; 5.20 2.32 13.47; 3.98 0.18 14.69"}, "notes_on_the_results": {"warnings": ["The electrode's bonds have changed by 0.18 Å rms since it was joined, so it may no longer have the named structure.", "At the interface, 1 O of the film's atoms lost at least half of their bonds within it."]}, "run_times": ["structure search with the learned potential PET-MAD and D3 (114 atoms): 335 s on 16 vCPUs (AMD EPYC).", "r²SCAN+rVV10 relaxation of the stack in our DFT code (114 atoms): 689 s on 16 vCPUs (AMD EPYC).", "r²SCAN+rVV10 gating of the stack with frozen ions in our DFT code, 2 runs (114 atoms): 706 to 1,262 s each on 16 vCPUs (AMD EPYC, Intel Xeon).", "r²SCAN+rVV10 dielectric response of the bulk crystal in our DFT code (10 atoms): 53 s on 16 vCPUs (AMD EPYC)."]}